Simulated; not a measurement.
{"series": "Adatoms on Cu(100) with a quarter monolayer of I", "what_changes": "the adatom", "about": "These values are gathered from the members' own records, and the series may have further members that aren't given here. A pair of members is compared in the methods that have both. The methods disagree on it if two put it in opposite orders, each by more than any stated margin, and it's otherwise too close to tell if one is within that margin. Signs are counted likewise. A percentage is null where the mean size is within the margin. Agreement between methods doesn't show that they're right.", "quantities": [{"quantity": "barrier for hopping, in the easiest direction, in eV", "methods_and_checks": ["Plane-wave PAW in the DFT code. Sites and paths were searched on a learned potential that was corrected to each member's first method, and were converged in every semilocal one, while any hybrid's values are single points. A barrier for hopping is the highest saddle on the lowest route that was found from the adatom's lowest site to a copy of it, less that site's energy. On flat faces, mostly of metals, r²SCAN+rVV10's barriers have a median error of 26% against 87 measurements, which misses our mark of 20%. No strained, capped, alloyed or partly covered metal was among them."], "members": [{"member": "Co", "r²SCAN+rVV10": 0.577, "PBEsol": 0.732, "RPBE": 0.543}, {"member": "Cu", "r²SCAN+rVV10": 0.483, "PBEsol": 0.5, "RPBE": 0.403}, {"member": "Mo", "note": "Its own record lists a doubt.", "r²SCAN+rVV10": 0.517, "RPBE": 0.257}, {"member": "Ru", "r²SCAN+rVV10": 0.663, "PBEsol": 0.925, "RPBE": 0.726}], "agreement": {"margin": 0.02, "all methods": {"on_each_member's_sign": {"agree": 4, "disagree": 0}, "on_each_pair's_order": {"agree": 5, "disagree": 1}}, "RPBE against r²SCAN+rVV10": {"on_each_member's_sign": {"agree": 4, "disagree": 0}, "on_each_pair's_order": {"agree": 5, "disagree": 1}, "mean_difference": -0.0777, "mean_absolute_difference_as_percent_of_the_mean_size": 19.5, "mean_absolute_difference_in_changes_between_members_as_percent_of_their_mean_size": 169.2}, "PBEsol against r²SCAN+rVV10": {"on_each_member's_sign": {"agree": 3, "disagree": 0}, "on_each_pair's_order": {"agree": 3, "disagree": 0}, "mean_difference": 0.145, "mean_absolute_difference_as_percent_of_the_mean_size": 25.2, "mean_absolute_difference_in_changes_between_members_as_percent_of_their_mean_size": 136.1}}}, {"quantity": "adsorption energy, in eV", "methods_and_checks": ["Plane-wave PAW in the DFT code. Sites and paths were searched on a learned potential that was corrected to each member's first method, and were converged in every semilocal one, while any hybrid's values are single points. An adsorption energy is from the clean slab and the free atom, and is negative where the atom binds. Against 26 measured adsorption energies of metal atoms, nearly all on metals, r²SCAN+rVV10's median error is 26% (0.53 eV; always guessing the measured median gives 15%), and it binds too strongly in 21. That misses our mark of 10%."], "members": [{"member": "Co", "r²SCAN+rVV10": -3.612, "PBEsol": -4.026, "RPBE": -2.862}, {"member": "Cu", "r²SCAN+rVV10": -3.409, "PBEsol": -3.378, "RPBE": -2.45}, {"member": "Mo", "note": "Its own record lists a doubt.", "r²SCAN+rVV10": -3.048, "PBEsol": -3.852, "RPBE": -2.771}, {"member": "Ru", "r²SCAN+rVV10": -4.095, "PBEsol": -4.913, "RPBE": -3.429}, {"member": "W", "note": "Its own record lists a doubt.", "r²SCAN+rVV10": -4.106, "PBEsol": -4.943, "RPBE": -3.73}], "agreement": {"margin": 0.02, "all methods": {"on_each_member's_sign": {"agree": 5, "disagree": 0}, "on_each_pair's_order": {"agree": 8, "disagree": 1, "too_close_to_tell": 1}}, "PBEsol against r²SCAN+rVV10": {"on_each_member's_sign": {"agree": 5, "disagree": 0}, "on_each_pair's_order": {"agree": 8, "disagree": 1, "too_close_to_tell": 1}, "mean_difference": -0.568, "mean_absolute_difference_as_percent_of_the_mean_size": 15.9, "mean_absolute_difference_in_changes_between_members_as_percent_of_their_mean_size": 76.4}, "RPBE against r²SCAN+rVV10": {"on_each_member's_sign": {"agree": 5, "disagree": 0}, "on_each_pair's_order": {"agree": 8, "disagree": 1, "too_close_to_tell": 1}, "mean_difference": 0.606, "mean_absolute_difference_as_percent_of_the_mean_size": 16.6, "mean_absolute_difference_in_changes_between_members_as_percent_of_their_mean_size": 62.0}}}]}